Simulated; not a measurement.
{"material": "amorphous Si₅₈B₄₂ oxide", "family": "silicate glasses and oxynitrides", "design": {"base": "Si", "second": "B", "second_percent": 42, "third": null, "third_percent": 0, "fourth": null, "fourth_percent": 0, "nitrogen": 0}, "nominal_atomic_percent": {"B": 15.05, "O": 64.16, "Si": 20.79}, "method": "One cell of this glass, which learned potentials quenched from the melt and DFT then relaxed. One cell's values scatter about the glass's. Springs kept the hot anions from pairing. So fast a quench leaves more disorder than a real glass has, and the composition may really crystallise or unmix. VASP then calculated the cells in r²SCAN+rVV10 at one k-point, without spin. A cell counts as relaxed if no force is over 0.15 eV/Å. A learned potential proposes how the ions follow a strain or a field, and directions in which it slides are pinned. That can leave one cell's modulus a fifth too high. The moduli are Voigt's averages, an upper bound. Neighbours are counted within 1.32 times the cation's usual distance to its three nearest anions, and their means are over the cations. The mean bond length averages each kind of bond's median. The formation energy is from the elements' crystals and molecules, whose runs had their own cutoff and k-meshes, with no correction. The electrons' responses are plain r²SCAN's. The spectrum is of independent electrons on a finer mesh, with the empty bands raised by HSE06's shift. Tauc's line is fitted where α is 30,000 to 200,000 per cm, and no gap is given where it ends well below the cells' lowest transitions. The index is at 633 nm, from ε∞ in a finite field, with that spectrum's dispersion.", "check_against_measurements": {"summary": "Against measurements on dense films and bulk glasses of oxides and oxynitrides, this method's mean error, and its root-mean-square error in a change, were: density 1% low and 5% (45 cases); Young's modulus 18% low and 21% (29 cases); index 1% high and 3% (34 cases); dielectric constant κ 3% low and 37% (76 cases); Tauc gap 13% low and 23% (31 cases, and 1 with no value). Over amorphous materials of all sorts, they were 1% high and 2% for 50 bond lengths, and 1% high and 13% for 53 coordination numbers. No formation energy or thermal conductivity was compared.", "properties": {"density": {"bar": "met", "least_change_taken_as_resolved": "12%"}, "Young's modulus": {"bar": "missed, with an error in a change of 21% (23% among films), against a bar of 11% and 64% for predicting no change", "least_change_taken_as_resolved": "26%"}, "refractive index": {"bar": "missed, with an error in a change of 4.1% among films, against a bar of 3.5% and 19% for predicting no change", "least_change_taken_as_resolved": "7%"}, "dielectric constant κ": {"bar": "missed, with an error in a change of 37% (45% among films), against a bar of 15% and 90% for predicting no change", "least_change_taken_as_resolved": "57%"}, "Tauc gap": {"bar": "missed, with an error in a change of 23%, against a bar of 9% and 39% for predicting no change", "least_change_taken_as_resolved": "26%"}, "mean bond length": {"bar": "missed, with an error in a change of 2.7% among films, against a bar of 2% and 22% for predicting no change", "least_change_taken_as_resolved": "4%"}, "mean coordination number": {"bar": "missed, with an error in a change of 13% (15% among films), against a bar of 10% and 69% for predicting no change", "least_change_taken_as_resolved": "17%"}}}, "atoms_in_the_cell": {"B": 14, "O": 63, "Si": 21}, "density_g_per_cm3": 2.176, "youngs_modulus_gpa": 45.077, "mean_coordination": 3.6, "mean_bond_length_angstrom": 1.537, "formation_energy_ev_per_atom": -2.791, "static_dielectric_constant": 3.667, "refractive_index": 1.479, "tauc_gap_ev": 8.16, "bulk_modulus_gpa": 28.759, "shear_modulus_gpa": 18.194, "electronic_dielectric_constant": 2.166, "hse06_gap_between_levels_at_gamma_ev": 7.414, "failures": [], "structure_from_the_learned_potential": {"cubic_cell_side_angstrom": 11.022, "positions_angstrom": {"B": [[9.952, 5.218, 4.836], [1.083, 3.994, 4.501], [2.105, 5.556, 8.697], [3.469, 5.353, 2.332], [8.318, 7.982, 7.398], [5.266, 9.393, 8.938], [4.528, 3.247, 1.283], [4.731, 8.939, 6.53], [7.111, 0.578, 1.421], [7.01, 10.375, 3.629], [0.017, 3.548, 2.331], [9.37, 1.577, 2.17], [4.553, 5.692, 9.253], [5.657, 3.673, 4.782]], "O": [[10.595, 10.577, 5.135], [8.169, 4.6, 7.735], [3.928, 10.418, 0.984], [2.105, 9.879, 4.81], [0.284, 5.091, 4.718], [0.318, 8.04, 4.946], [4.381, 10.362, 9.322], [0.705, 9.587, 0.806], [9.937, 2.806, 2.076], [3.929, 0.186, 3.533], [2.683, 8.683, 10.391], [10.767, 0.977, 0.11], [9.377, 6.399, 4.486], [0.875, 3.245, 3.382], [4.978, 7.908, 5.663], [10.904, 7.073, 2.486], [1.543, 4.448, 9.361], [4.494, 5.923, 3.019], [3.572, 4.152, 1.683], [0.205, 4.636, 1.525], [2.292, 6.024, 2.371], [9.355, 8.864, 7.531], [1.89, 0.783, 1.851], [6.588, 10.821, 2.409], [8.75, 10.386, 10.432], [5.077, 8.667, 7.821], [8.052, 7.089, 8.408], [1.119, 6.055, 7.851], [7.164, 0.237, 8.518], [6.702, 5.788, 1.608], [10.501, 10.992, 8.659], [10.613, 3.749, 7.5], [4.473, 3.008, 4.61], [6.563, 0.434, 0.165], [0.145, 8.545, 9.475], [6.312, 4.132, 3.674], [8.827, 1.884, 9.513], [2.063, 3.732, 5.404], [5.021, 5.962, 10.507], [9.398, 8.949, 3.462], [0.992, 6.877, 0.232], [5.353, 5.044, 8.352], [4.346, 10.176, 6.092], [7.523, 5.163, 10.253], [6.148, 3.923, 6.037], [9.196, 4.172, 5.316], [9.963, 5.473, 9.374], [2.102, 0.217, 10.345], [2.85, 1.228, 5.689], [6.385, 9.17, 9.717], [6.731, 6.679, 4.116], [8.133, 1.46, 1.6], [4.34, 1.927, 1.564], [8.484, 2.151, 6.949], [3.954, 3.132, 7.183], [5.633, 3.641, 0.552], [6.444, 9.256, 4.109], [3.315, 6.095, 8.866], [8.029, 10.992, 4.322], [10.013, 0.51, 2.759], [7.582, 8.03, 6.243], [0.875, 9.438, 7.12], [6.335, 2.649, 8.388]], "Si": [[9.53, 10.517, 3.931], [10.256, 7.615, 3.836], [3.346, 10.869, 5.009], [7.684, 1.76, 8.32], [8.391, 5.617, 8.977], [3.324, 10.176, 10.513], [9.12, 3.641, 6.836], [6.485, 7.948, 5.052], [7.188, 10.547, 10.004], [0.855, 6.111, 1.651], [3.309, 2.763, 5.734], [1.064, 0.155, 0.593], [3.53, 0.598, 2.015], [6.238, 5.128, 0.201], [0.17, 4.864, 8.525], [9.735, 0.588, 9.941], [10.71, 9.437, 8.219], [6.086, 5.636, 3.094], [0.725, 9.486, 5.52], [1.118, 8.404, 10.752], [5.458, 3.681, 7.502]]}}, "structure_relaxed_by_dft": {"cubic_cell_side_angstrom": 11.011, "positions_angstrom": {"B": [[9.93, 5.198, 4.824], [1.082, 3.976, 4.501], [2.105, 5.567, 8.678], [3.473, 5.349, 2.33], [8.315, 7.985, 7.381], [5.263, 9.367, 8.939], [4.533, 3.24, 1.278], [4.721, 8.901, 6.53], [7.081, 0.592, 1.419], [6.984, 10.375, 3.628], [0.024, 3.536, 2.326], [9.351, 1.575, 2.159], [4.555, 5.707, 9.24], [5.654, 3.673, 4.777]], "O": [[10.581, 10.574, 5.124], [8.168, 4.591, 7.718], [3.924, 10.406, 0.991], [2.098, 9.867, 4.8], [0.271, 5.067, 4.708], [0.301, 8.036, 4.953], [4.384, 10.344, 9.323], [0.701, 9.586, 0.808], [9.923, 2.804, 2.084], [3.932, 0.184, 3.542], [2.679, 8.676, 10.387], [10.757, 0.991, 0.12], [9.358, 6.385, 4.484], [0.886, 3.233, 3.374], [4.98, 7.872, 5.664], [10.9, 7.059, 2.495], [1.544, 4.445, 9.341], [4.502, 5.913, 3.021], [3.579, 4.15, 1.676], [0.214, 4.627, 1.521], [2.295, 6.02, 2.366], [9.349, 8.873, 7.523], [1.896, 0.787, 1.859], [6.549, 10.833, 2.414], [8.742, 10.385, 10.433], [5.062, 8.636, 7.827], [8.052, 7.082, 8.384], [1.109, 6.056, 7.827], [7.157, 0.229, 8.508], [6.711, 5.779, 1.6], [10.493, 10.996, 8.659], [10.606, 3.738, 7.479], [4.466, 3.009, 4.611], [6.543, 0.436, 0.158], [0.142, 8.543, 9.465], [6.313, 4.127, 3.665], [8.809, 1.892, 9.51], [2.054, 3.717, 5.413], [5.028, 5.969, 10.498], [9.378, 8.936, 3.459], [0.988, 6.874, 0.233], [5.353, 5.055, 8.336], [4.343, 10.142, 6.087], [7.518, 5.153, 10.226], [6.147, 3.93, 6.03], [9.176, 4.147, 5.3], [9.96, 5.47, 9.359], [2.102, 0.22, 10.339], [2.857, 1.218, 5.698], [6.389, 9.15, 9.713], [6.743, 6.681, 4.1], [8.111, 1.465, 1.598], [4.353, 1.923, 1.578], [8.473, 2.132, 6.94], [3.953, 3.135, 7.183], [5.634, 3.635, 0.54], [6.419, 9.257, 4.113], [3.312, 6.105, 8.863], [8.017, 10.983, 4.318], [9.993, 0.493, 2.734], [7.581, 8.042, 6.227], [0.877, 9.446, 7.114], [6.327, 2.652, 8.379]], "Si": [[9.513, 10.506, 3.92], [10.235, 7.603, 3.835], [3.346, 10.848, 5.013], [7.671, 1.756, 8.315], [8.388, 5.614, 8.957], [3.324, 10.167, 10.509], [9.11, 3.621, 6.82], [6.48, 7.94, 5.044], [7.18, 10.534, 9.999], [0.857, 6.104, 1.648], [3.305, 2.756, 5.738], [1.064, 0.168, 0.602], [3.538, 0.598, 2.026], [6.243, 5.121, 0.196], [0.173, 4.854, 8.506], [9.724, 0.601, 9.941], [10.7, 9.442, 8.213], [6.097, 5.632, 3.088], [0.721, 9.484, 5.515], [1.112, 8.4, 10.744], [5.455, 3.69, 7.494]]}}, "run_times": ["melt and quench on the learned potential PET-MAD-S 1.6, 6 runs (98 to 103 atoms): 3,128 to 8,775 s each on 4 vCPUs (AMD EPYC, Intel Xeon).", "r²SCAN+rVV10 relaxation in VASP, 6 runs (98 to 103 atoms): 278 to 1,478 s each on 16 vCPUs (AMD EPYC, Intel Xeon).", "r²SCAN response to a field in VASP, 4 runs (98 to 103 atoms): 693 to 1,328 s each on 16 vCPUs (AMD EPYC, Intel Xeon).", "r²SCAN response to a field in VASP (again, by damped steps, as the Born charges had missed their sum rule), 3 runs (98 to 103 atoms): 1,365 to 3,135 s each on 16 vCPUs (AMD EPYC).", "r²SCAN+rVV10 force constants in VASP, 4 runs (98 to 103 atoms): 321 to 475 s each on 16 vCPUs (AMD EPYC, Intel Xeon).", "r²SCAN+rVV10 elastic constants in VASP, 6 runs (98 to 103 atoms): 625 to 2,068 s each on 16 vCPUs (AMD EPYC, Intel Xeon).", "HSE06 levels in VASP, 4 runs (98 to 103 atoms): 84 to 130 s each on 16 vCPUs (AMD EPYC).", "r²SCAN optical spectrum in VASP, 4 runs (98 to 103 atoms): 345 to 433 s each on 16 vCPUs (AMD EPYC, Intel Xeon)."]}